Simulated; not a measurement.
{"material": "CaGe on ZnO(10-10)", "family": "contacts to zinc oxide and gallium oxide", "design": {"semiconductor": "ZnO", "face": "(10-10)", "contact": "CaGe"}, "name": "CaGe on ZnO(10-10)", "semiconductor": "ZnO", "semiconductor_face": "(10-10)", "contact": "CaGe", "contact_structure": "CrB type", "contact_space_group": "Cmcm", "spin": "none, so any magnetic order is left out", "terminating_element": null, "segregated_element": null, "method": "Periodic cells of alternating semiconductor and contact, each with two interfaces and its own orientation of the contact, which takes the strain. The learned potential PET-MAD chose each cell's endings and arrangement. Our DFT code then relaxed all but the semiconductor's middle in r²SCAN (PAW, 480 eV). A barrier joins r²SCAN's Fermi level to the bulk's HSE06 band edges through the electrostatic potential in that middle, with spin–orbit coupling in the valence edge. It and the interface energy are means of the cell's two interfaces. The interface energy is against the bulk semiconductor and the strained contact, whose strain energy is the learned potential's, at the chemical potentials given, which are in the middle of any range that is left free, and against the pure element for any added atoms. That with no reservoir has each cell at the potentials that favour it least, of those that the two crystals allow. A relaxation has settled once its forces are under 0.12 eV/Å and the next step promises under 0.03 eV, or once they are under 0.35 eV/Å and two steps have gained under 0.03 eV.", "check_against_measurements": {"summary": "This method failed its comparison with measurements on such contacts. Against published electron barriers of 28 contacts on ZnO and β-Ga₂O₃, it was 0.57 eV off (root mean square), and 0.28 eV too low on average. The difference between two contacts was 0.75 eV off, which is worse than the 0.25 eV of predicting none, as it makes barriers vary with the metal far more than measured ones do. Compounds and interface energies are unchecked. That comparison came before the search was made to favour stoichiometric faces, and a rerun of most of its cases was still worse than predicting none. The calculated gaps of ZnO and β-Ga₂O₃ are only 2.50 and 4.19 eV, against a measured 3.35 (as quoted in Allen's thesis, University of Canterbury, 2008) and 4.88 (as quoted by Mock et al., Physical Review B 96, 245205, 2017), so hole barriers are probably too low. So these values are this method's, and aren't known to be a real contact's.", "properties": {}}, "notes": ["every interface is clean and at 0 K; the search lets the outer 3 to 4 Å of each crystal mix, which for a reactive metal can take up most or all of the contact, as that may be only 11 Å thick", "the search is short and can miss the lowest arrangement, and the barriers have no image lowering or band bending", "the k-mesh is shifted to leave out the zone's centre, so states at a band's very edge aren't sampled; a negative barrier means that the Fermi level lies in the band, and its size is rough", "VASP supplied the band edges' small steps from the k-mesh to the true extrema, and the spin–orbit shift", "in choosing the cells, any more or less O than a stoichiometric face has was priced at whichever end of the semiconductor's range of chemical potentials favours it least"], "caution": "Some of these results are doubtful; see the notes after them.", "electron_barrier_eV": -0.26, "hole_barrier_eV": 2.76, "hse06_band_gap_eV": 2.5, "interface_energy_J_per_m2": -1.99, "interface_energy_with_no_reservoir_J_per_m2": -0.49, "values_are": "means over the cells", "cells_without_a_result": 0, "barrier_standard_error_eV": 0.27, "barrier_standard_error_is": "from the 0.27 eV by which such a contact's cells usually scatter", "chemical_potentials_against_the_elements_eV": {"Zn": -1.64, "O": -1.64, "Ca": -0.76, "Ge": -0.76}, "cells": [{"contact_face": "(001)", "contact_strains_percent": [-3.1, -5.3], "area_angstrom2": 67.7, "formula": "Ca25Ge19O64Zn59", "electron_barrier_eV": -0.26, "hole_barrier_eV": 2.76, "interface_energy_J_per_m2": -1.99, "k_mesh": [4, 4, 1], "largest_force_eV_per_angstrom": 0.029, "relaxation_settled": true, "thickest_mixed_layer_angstrom": 1.3, "contact_atoms": 44, "contact_atoms_over_3.6_angstrom_from_the_semiconductors": 25, "structure_from_the_learned_potential": {"lattice_angstrom": [[6.478, 5.226, 0.0], [-6.478, 5.226, 0.0], [-2.103, 1.186, 36.226]], "species": ["Ge", "Ge", "Ge", "Ge", "Ca", "Ca", "Ca", "Ca", "Ca", "O", "O", "Zn", "Zn", "Ca", "O", "O", "O", "Ca", "Zn", "O", "O", "O", "Zn", "Zn", "Zn", "O", "Zn", "O", "O", "Zn", "Zn", "O", "O", "O", "O", "O", "Zn", "Zn", "Zn", "Zn", "Zn", "O", "Zn", "O", "Zn", "O", "Zn", "O", "Zn", "O", "Zn", "O", "Zn", "O", "Zn", "O", "Zn", "O", "Zn", "O", "Zn", "O", "Zn", "O", "Zn", "O", "Zn", "O", "Zn", "O", "Zn", "O", "Zn", "O", "Zn", "O", "Zn", "O", "Zn", "O", "Zn", "O", "Zn", "O", "Zn", "O", "Zn", "O", "Zn", "O", "Zn", "O", "Zn", "O", "Zn", "O", "Zn", "O", "Zn", "O", "Zn", "O", "Zn", "O", "Zn", "Zn", "Zn", "Zn", "O", "O", "O", "O", "O", "Zn", "O", "Zn", "O", "O", "Zn", "Zn", "Zn", "Zn", "O", "O", "Zn", "Ca", "O", "O", "O", "Zn", "O", "Zn", "O", "Zn", "O", "Ca", "Ca", "Ca", "Ca", "Ca", "Ge", "Ge", "Ge", "Ge", "Ge", "Ge", "Ca", "Ca", "Ca", "Ca", "Ca", "Ca", "Ge", "Ge", "Ge", "Ge", "Ge", "Ge", "Ca", "Ca", "Ca", "Ca", "Ca", "Ca", "Ge", "Ge", "Ge"], "cartesian_positions_angstrom": [[-1.338, 2.071, -13.951], [-6.254, 5.289, -13.345], [-2.205, 5.465, -12.961], [2.188, 5.287, -12.913], [2.232, 2.335, -12.92], [-0.161, 7.661, -12.614], [-3.28, 2.872, -12.091], [-0.217, 3.907, -11.442], [4.781, 5.404, -10.946], [1.324, 2.463, -10.75], [-1.431, 8.287, -10.684], [-1.71, 6.237, -10.57], [1.618, 6.031, -10.557], [-4.726, 5.386, -10.555], [-1.724, 2.529, -10.448], [1.679, 8.19, -10.416], [-0.051, 5.521, -9.71], [3.038, 3.109, -9.436], [-0.001, 8.42, -9.366], [3.103, 5.577, -9.33], [-0.082, 0.181, -9.311], [-3.107, 6.057, -9.273], [-0.093, 2.155, -9.263], [3.307, 7.626, -9.147], [-0.008, 5.201, -7.712], [0.028, 3.153, -7.623], [-3.205, 5.263, -7.512], [-0.016, 8.4, -7.464], [-3.247, 3.245, -7.461], [3.225, 5.238, -7.326], [-0.017, 10.393, -7.314], [3.242, 3.285, -7.274], [1.523, 5.831, -6.596], [-1.546, 5.772, -6.593], [-4.837, 5.831, -6.546], [4.856, 5.909, -6.512], [-1.58, 2.668, -6.518], [1.602, 7.802, -6.51], [1.602, 2.589, -6.492], [-1.626, 7.746, -6.5], [1.604, 5.238, -4.674], [1.606, 3.257, -4.669], [-1.61, 5.242, -4.67], [-1.617, 3.26, -4.682], [4.855, 5.217, -4.626], [-1.61, 8.467, -4.675], [-4.851, 5.224, -4.64], [1.622, 8.47, -4.687], [0.0, 2.62, -3.74], [0.0, 0.64, -3.74], [-3.239, 2.62, -3.74], [3.239, 5.866, -3.74], [3.239, 2.62, -3.74], [-3.239, 5.866, -3.74], [0.0, 7.846, -3.74], [0.0, 5.866, -3.74], [3.239, 5.233, -1.87], [3.239, 3.253, -1.87], [0.0, 5.233, -1.87], [0.0, 3.253, -1.87], [0.0, 0.008, -1.87], [0.0, 8.479, -1.87], [-3.239, 5.233, -1.87], [-3.239, 3.253, -1.87], [1.619, 2.62, -0.935], [-4.858, 5.866, -0.935], [-1.619, 2.62, -0.935], [4.858, 5.866, -0.935], [-1.619, 7.846, -0.935], [-1.619, 5.866, -0.935], [1.619, 7.846, -0.935], [1.619, 5.866, -0.935], [4.858, 5.233, 0.935], [-1.619, 8.479, 0.935], [1.619, 5.233, 0.935], [1.619, 3.253, 0.935], [-4.858, 5.233, 0.935], [1.619, 8.479, 0.935], [-1.619, 5.233, 0.935], [-1.619, 3.253, 0.935], [3.239, 2.62, 1.87], [-3.239, 5.866, 1.87], [0.0, 2.62, 1.87], [0.0, 0.64, 1.87], [0.0, 7.846, 1.87], [0.0, 5.866, 1.87], [-3.239, 2.62, 1.87], [3.239, 5.866, 1.87], [0.0, 0.008, 3.74], [0.0, 8.479, 3.74], [3.239, 5.233, 3.74], [3.239, 3.253, 3.74], [-3.239, 5.233, 3.74], [-3.239, 3.253, 3.74], [0.0, 5.233, 3.74], [0.0, 3.253, 3.74], [-1.618, 7.845, 4.644], [-1.616, 5.865, 4.659], [1.611, 2.615, 4.659], [-4.865, 5.862, 4.676], [1.625, 7.85, 4.654], [1.62, 5.869, 4.668], [-1.617, 2.631, 4.689], [4.859, 5.875, 4.68], [-1.647, 5.185, 6.474], [1.626, 5.191, 6.485], [-4.875, 5.223, 6.518], [4.883, 5.226, 6.514], [-1.606, 8.47, 6.532], [1.671, 8.462, 6.545], [1.569, 3.224, 6.56], [-1.614, 3.21, 6.624], [-3.235, 5.835, 7.397], [-3.244, 7.798, 7.383], [-0.012, 5.85, 7.408], [0.026, 7.85, 7.41], [3.24, 5.792, 7.455], [-0.007, 0.647, 7.524], [3.233, 7.771, 7.525], [0.005, 2.637, 7.598], [-0.018, 5.321, 9.208], [3.204, 5.108, 9.25], [3.148, 3.112, 9.27], [0.174, 8.435, 9.272], [-0.023, 10.404, 9.326], [-3.221, 5.108, 9.471], [-3.213, 2.868, 9.504], [-0.004, 3.258, 9.603], [1.664, 5.678, 10.348], [1.729, 2.482, 10.43], [-5.075, 5.79, 10.497], [1.555, 7.724, 10.467], [4.797, 5.469, 10.524], [-1.604, 2.368, 10.52], [-1.398, 5.794, 10.627], [-1.566, 8.19, 10.613], [0.263, 4.624, 11.736], [3.116, 5.882, 12.252], [0.353, 0.625, 12.462], [-2.173, 5.908, 12.784], [2.52, 3.015, 12.884], [0.482, 8.011, 12.846], [-1.751, 2.975, 13.001], [4.692, 6.48, 14.844], [-4.032, 6.534, 14.906], [0.419, 6.406, 14.719], [-1.735, 8.71, 14.82], [-3.976, 3.481, 14.888], [0.4, 3.467, 14.98], [-1.782, 5.848, 16.92], [2.499, 5.836, 16.908], [0.356, 0.578, 16.952], [-1.791, 2.807, 16.924], [2.568, 2.826, 16.985], [0.362, 8.018, 16.967], [4.636, 6.415, 18.912], [-3.97, 6.447, 19.026], [0.311, 6.509, 19.096], [-1.793, 8.677, 19.075], [-3.949, 3.432, 19.01], [0.42, 3.497, 18.944], [-1.963, 5.815, 21.21], [2.418, 5.768, 21.102], [0.387, 0.59, 21.044], [-1.562, 2.769, 20.861], [2.505, 2.862, 21.143], [0.424, 8.075, 21.332]]}, "structure_relaxed_in_r2scan": {"lattice_angstrom": [[6.478, 5.226, 0.0], [-6.478, 5.226, 0.0], [-1.931, 1.237, 36.122]], "species": ["Ge", "Ge", "Ge", "Ge", "Ca", "Ca", "Ca", "Ca", "Ca", "O", "O", "Zn", "Zn", "Ca", "O", "O", "O", "Ca", "Zn", "O", "O", "O", "Zn", "Zn", "Zn", "O", "Zn", "O", "O", "Zn", "Zn", "O", "O", "O", "O", "O", "Zn", "Zn", "Zn", "Zn", "Zn", "O", "Zn", "O", "Zn", "O", "Zn", "O", "Zn", "O", "Zn", "O", "Zn", "O", "Zn", "O", "Zn", "O", "Zn", "O", "Zn", "O", "Zn", "O", "Zn", "O", "Zn", "O", "Zn", "O", "Zn", "O", "Zn", "O", "Zn", "O", "Zn", "O", "Zn", "O", "Zn", "O", "Zn", "O", "Zn", "O", "Zn", "O", "Zn", "O", "Zn", "O", "Zn", "O", "Zn", "O", "Zn", "O", "Zn", "O", "Zn", "O", "Zn", "O", "Zn", "Zn", "Zn", "Zn", "O", "O", "O", "O", "O", "Zn", "O", "Zn", "O", "O", "Zn", "Zn", "Zn", "Zn", "O", "O", "Zn", "Ca", "O", "O", "O", "Zn", "O", "Zn", "O", "Zn", "O", "Ca", "Ca", "Ca", "Ca", "Ca", "Ge", "Ge", "Ge", "Ge", "Ge", "Ge", "Ca", "Ca", "Ca", "Ca", "Ca", "Ca", "Ge", "Ge", "Ge", "Ge", "Ge", "Ge", "Ca", "Ca", "Ca", "Ca", "Ca", "Ca", "Ge", "Ge", "Ge"], "cartesian_positions_angstrom": [[-1.078, 2.047, -13.62], [-6.155, 5.198, -13.291], [-2.229, 5.504, -12.962], [2.12, 5.326, -12.932], [2.117, 2.361, -12.91], [-0.211, 7.661, -12.663], [-3.295, 2.89, -12.197], [-0.219, 3.96, -11.387], [4.787, 5.436, -10.975], [1.329, 2.487, -10.706], [-1.418, 8.303, -10.695], [-1.722, 6.279, -10.568], [1.622, 6.087, -10.589], [-4.694, 5.398, -10.554], [-1.727, 2.557, -10.446], [1.711, 8.205, -10.414], [-0.046, 5.596, -9.698], [3.054, 3.138, -9.445], [0.012, 8.448, -9.39], [3.099, 5.593, -9.347], [-0.074, 0.184, -9.317], [-3.098, 6.088, -9.252], [-0.093, 2.156, -9.274], [3.303, 7.661, -9.173], [-0.007, 5.22, -7.73], [0.028, 3.17, -7.628], [-3.197, 5.269, -7.51], [-0.016, 8.414, -7.476], [-3.248, 3.253, -7.465], [3.224, 5.263, -7.354], [-0.018, 10.406, -7.332], [3.244, 3.31, -7.271], [1.524, 5.844, -6.596], [-1.54, 5.785, -6.588], [-4.839, 5.845, -6.545], [4.857, 5.924, -6.516], [-1.576, 2.683, -6.525], [1.6, 7.812, -6.52], [1.604, 2.605, -6.499], [-1.626, 7.757, -6.51], [1.603, 5.24, -4.687], [1.604, 3.26, -4.661], [-1.608, 5.243, -4.677], [-1.616, 3.264, -4.676], [4.854, 5.221, -4.643], [-1.608, 8.469, -4.671], [-4.851, 5.227, -4.652], [1.621, 8.473, -4.684], [0.0, 2.62, -3.74], [0.0, 0.64, -3.74], [-3.239, 2.62, -3.74], [3.239, 5.866, -3.74], [3.239, 2.62, -3.74], [-3.239, 5.866, -3.74], [0.0, 7.846, -3.74], [0.0, 5.866, -3.74], [3.239, 5.233, -1.87], [3.239, 3.253, -1.87], [0.0, 5.233, -1.87], [0.0, 3.253, -1.87], [0.0, 0.008, -1.87], [0.0, 8.479, -1.87], [-3.239, 5.233, -1.87], [-3.239, 3.253, -1.87], [1.619, 2.62, -0.935], [-4.858, 5.866, -0.935], [-1.619, 2.62, -0.935], [4.858, 5.866, -0.935], [-1.619, 7.846, -0.935], [-1.619, 5.866, -0.935], [1.619, 7.846, -0.935], [1.619, 5.866, -0.935], [4.858, 5.233, 0.935], [-1.619, 8.479, 0.935], [1.619, 5.233, 0.935], [1.619, 3.253, 0.935], [-4.858, 5.233, 0.935], [1.619, 8.479, 0.935], [-1.619, 5.233, 0.935], [-1.619, 3.253, 0.935], [3.239, 2.62, 1.87], [-3.239, 5.866, 1.87], [0.0, 2.62, 1.87], [0.0, 0.64, 1.87], [0.0, 7.846, 1.87], [0.0, 5.866, 1.87], [-3.239, 2.62, 1.87], [3.239, 5.866, 1.87], [0.0, 0.008, 3.74], [0.0, 8.479, 3.74], [3.239, 5.233, 3.74], [3.239, 3.253, 3.74], [-3.239, 5.233, 3.74], [-3.239, 3.253, 3.74], [0.0, 5.233, 3.74], [0.0, 3.253, 3.74], [-1.618, 7.842, 4.65], [-1.618, 5.862, 4.661], [1.609, 2.612, 4.665], [-4.864, 5.86, 4.678], [1.626, 7.851, 4.663], [1.62, 5.869, 4.666], [-1.617, 2.631, 4.701], [4.86, 5.877, 4.676], [-1.657, 5.178, 6.483], [1.625, 5.183, 6.487], [-4.875, 5.225, 6.531], [4.878, 5.229, 6.517], [-1.61, 8.473, 6.531], [1.671, 8.464, 6.548], [1.565, 3.218, 6.561], [-1.619, 3.205, 6.633], [-3.238, 5.822, 7.424], [-3.245, 7.785, 7.39], [-0.015, 5.852, 7.403], [0.025, 7.853, 7.418], [3.234, 5.789, 7.456], [-0.014, 0.654, 7.524], [3.225, 7.765, 7.552], [0.003, 2.644, 7.625], [-0.015, 5.358, 9.211], [3.191, 5.102, 9.257], [3.146, 3.108, 9.264], [0.169, 8.433, 9.274], [-0.05, 10.4, 9.327], [-3.228, 5.098, 9.524], [-3.226, 2.865, 9.519], [-0.008, 3.266, 9.6], [1.665, 5.682, 10.345], [1.747, 2.457, 10.435], [-5.108, 5.78, 10.493], [1.535, 7.723, 10.505], [4.775, 5.469, 10.513], [-1.612, 2.351, 10.531], [-1.388, 5.799, 10.626], [-1.572, 8.187, 10.619], [0.26, 4.555, 11.675], [3.093, 5.88, 12.278], [0.38, 0.608, 12.486], [-2.06, 5.959, 12.835], [2.52, 3.0, 12.864], [0.459, 8.002, 12.84], [-1.751, 2.992, 12.981], [4.723, 6.536, 14.846], [-4.022, 6.561, 14.871], [0.414, 6.466, 14.808], [-1.719, 8.747, 14.817], [-3.977, 3.506, 14.865], [0.406, 3.522, 14.95], [-1.767, 5.887, 16.891], [2.524, 5.878, 16.894], [0.375, 0.63, 16.934], [-1.793, 2.845, 16.907], [2.591, 2.845, 16.936], [0.377, 8.069, 16.971], [4.656, 6.452, 18.871], [-3.916, 6.528, 18.988], [0.326, 6.562, 19.07], [-1.824, 8.747, 19.026], [-3.919, 3.476, 19.037], [0.458, 3.568, 18.891], [-1.94, 5.826, 21.191], [2.47, 5.993, 21.162], [0.488, 0.574, 20.939], [-1.425, 2.789, 20.81], [2.498, 2.966, 21.078], [0.14, 8.104, 21.155]]}}], "notes_on_the_results": {"notes": ["in cell 1 one or more of the contact's atoms have at least four O neighbours, as in their oxide, which the mixed layer's thickness can miss; the barrier is that of this reacted interface", "at electron barriers under 0.37 eV the Fermi level is inside r²SCAN's own conduction band, whose electrons may hold the barrier up", "a negative interface energy may mean that the two crystals gain by reacting, or may come from where a free chemical potential was put in its range. The barrier is that of the arrangements found, and another search could give a different one", "the search could add or remove atoms at the chemical potentials given, as if from a reservoir, and the interface energy includes what that gained; had the two crystals been their only source, with pure elements left over, the same cells would give −0.49 J/m², or less if those elements reacted in turn"]}, "run_times": ["structure search with the learned potential PET-MAD (167 atoms): 601 s on 16 vCPUs (Intel Xeon).", "r²SCAN relaxation in our DFT code (167 atoms): 345 s on 16 vCPUs (Intel Xeon).", "r²SCAN single point in our DFT code (167 atoms): 2,108 s on 16 vCPUs (Intel Xeon)."]}